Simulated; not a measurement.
{"formula": "Na2CaP4O12", "space_group": "P4/nbm", "property": "electronic permittivity and Born charges", "method": {"name": "HSE06 perturbation theory, with the ions held, on the structure from r²SCAN", "program": "dft", "known_error": "In our tests of HSE06 on 19 crystals without moments, the electronic permittivity was typically 2% from the measured one, and at worst 35% too low."}, "notes": ["The indices and the reflectance, at normal incidence, hold well below the gap and above the vibrations, and the polarisability is by Clausius and Mossotti's relation. A single permittivity is a mean over directions, and the single index and the reflectance follow from the mean electronic permittivity. The principal indices are listed lowest first, and the birefringence is their spread.", "Tensors have x along a and y in the plane of a and b, and a Born tensor is that of the atom at its site's listed position, with a row for each direction of the field. An element's sites are numbered in the structure's order.", "The structure's stability wasn't tested in HSE06.", "The remaining notes are on the crystal's structure and ground state.", "The gap in r²SCAN is typically 20 to 30% too narrow, by our tests."], "values": {"electronic_permittivity": 2.45, "refractive_index": 1.56, "principal_refractive_indices": [1.535, 1.578, 1.578], "birefringence": 0.043, "reflectance_below_the_gap": 0.048, "electronic_polarisability_Å3_per_formula_unit": 17.9, "electronic_permittivity_tensor": [[2.49, 0, 0], [0, 2.49, 0], [0, 0, 2.36]], "born_charges_e": [{"site": "Na", "mean": 1.14, "tensor": [[1.08, -0.05, -0.05], [-0.05, 1.08, 0.05], [-0.01, 0.01, 1.28]]}, {"site": "Ca", "mean": 2.67, "tensor": [[2.61, 0, 0], [0, 2.61, 0], [0, 0, 2.78]]}, {"site": "P", "mean": 3.47, "tensor": [[3.87, 0, 0], [0, 3.69, 0.26], [0, -0.39, 2.85]]}, {"site": "O1", "mean": -1.71, "tensor": [[-2.07, -1.03, -0.07], [-1.03, -2.07, 0.07], [0.03, -0.03, -0.98]]}, {"site": "O2", "mean": -1.5, "tensor": [[-1.58, 0.18, 0.54], [0.12, -1.32, -0.21], [0.41, -0.27, -1.6]]}]}, "structure": {"origin_choice": 2, "cell": {"a": 9.645, "c": 4.95}, "sites": [["Na", "4e", 0, 0, 0], ["Ca", "2a", 0.25, 0.25, 0], ["P", "8l", 0.5319, 0.25, 0.5], ["O", "8m", 0.1369, 0.8631, 0.3712], ["O", "16n", 0.0436, 0.1889, 0.2672]], "relaxed_in": "r²SCAN", "starting_structure": "a measured one from the Crystallography Open Database"}, "ground_state": {"method": "r²SCAN", "program": "dft", "energy_above_hull_meV_per_atom": 0, "magnetic_order": "none"}, "run_times": {"this_property": ["HSE06 single point (38 atoms, 8 k-points): 24 s on 16 vCPUs (AMD EPYC).", "HSE06 DFPT permittivity and Born charges with their ground state (38 atoms, 8 k-points, further k-points of its own for the field's response): 66 s on 16 vCPUs (AMD EPYC).", "Together these used 24 vCPU-minutes."]}}